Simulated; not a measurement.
{"material": "amorphous Zn₅₆In₄₄ oxide", "family": "amorphous oxide semiconductors", "design": {"base": "In", "second": "Zn", "second_percent": 56, "third": null, "third_percent": 0, "fourth": null, "fourth_percent": 0}, "nominal_atomic_percent": {"In": 19.82, "O": 54.95, "Zn": 25.23}, "method": "One cell of this glass, which learned potentials quenched from the melt and DFT then relaxed. One cell's values scatter about the glass's. Springs kept the hot anions from pairing. So fast a quench leaves more disorder than a real glass has, and the composition may really crystallise or unmix. VASP then calculated the cells in r²SCAN+rVV10 at one k-point, without spin. A cell counts as relaxed if no force is over 0.15 eV/Å. A learned potential proposes how the ions follow a strain or a field, and directions in which it slides are pinned. That can leave one cell's modulus a fifth too high. The moduli are Voigt's averages, an upper bound. Neighbours are counted within 1.32 times the cation's usual distance to its three nearest anions, and their means are over the cations. The mean bond length averages each kind of bond's median. The formation energy is from the elements' crystals and molecules, whose runs had their own cutoff and k-meshes, with no correction. The electrons' responses are plain r²SCAN's. ε∞ is from our DFT code, by perturbation theory on a 3×3×3 mesh, with the cells as VASP had relaxed them. The ions' part of κ is VASP's, with Born charges from a finite field at one k-point. The spectrum is VASP's, of independent electrons on a 3×3×3 mesh, with the empty bands raised by HSE06's shift. Tauc's line is fitted where α is 30,000 to 200,000 per cm, and no gap is given where it ends well below the cells' lowest transitions. The index is at 633 nm, from our DFT code's ε∞, with that spectrum's dispersion.", "check_against_measurements": {"summary": "Against measurements on dense films and bulk glasses of oxides and oxynitrides, this method's mean error, and its root-mean-square error in a change, were: density 1% low and 5% (45 cases); Young's modulus 18% low and 21% (29 cases); index 1% high and 3% (34 cases); dielectric constant κ 3% low and 37% (76 cases); Tauc gap 13% low and 23% (31 cases, and 1 with no value). Over amorphous materials of all sorts, they were 1% high and 2% for 50 bond lengths, and 1% high and 13% for 53 coordination numbers. No formation energy or thermal conductivity was compared. Those cases had ε∞ from VASP's finite field at one k-point, so the index and κ with our DFT code's ε∞ haven't been compared with measurements.", "properties": {"density": {"bar": "met", "least_change_taken_as_resolved": "12%"}, "Young's modulus": {"bar": "missed, with an error in a change of 21% (23% among films), against a bar of 11% and 64% for predicting no change", "least_change_taken_as_resolved": "26%"}, "refractive index": {"bar": "missed, with an error in a change of 4.1% among films, against a bar of 3.5% and 19% for predicting no change", "least_change_taken_as_resolved": "7%"}, "dielectric constant κ": {"bar": "missed, with an error in a change of 37% (45% among films), against a bar of 15% and 90% for predicting no change", "least_change_taken_as_resolved": "57%"}, "mean bond length": {"bar": "missed, with an error in a change of 2.7% among films, against a bar of 2% and 22% for predicting no change", "least_change_taken_as_resolved": "4%"}, "mean coordination number": {"bar": "missed, with an error in a change of 13% (15% among films), against a bar of 10% and 69% for predicting no change", "least_change_taken_as_resolved": "17%"}}}, "atoms_in_the_cell": {"In": 20, "O": 55, "Zn": 25}, "density_g_per_cm3": 6.188, "youngs_modulus_gpa": 85.543, "mean_coordination": 4.8, "mean_bond_length_angstrom": 2.072, "formation_energy_ev_per_atom": -1.618, "static_dielectric_constant": 14.864, "refractive_index": 2.219, "bulk_modulus_gpa": 95.962, "shear_modulus_gpa": 31.649, "electronic_dielectric_constant": 4.497, "hse06_gap_between_levels_at_gamma_ev": 1.927, "failures": [], "structure_from_the_learned_potential": {"cubic_cell_side_angstrom": 10.951, "positions_angstrom": {"In": [[6.575, 1.09, 8.872], [3.299, 8.381, 0.435], [3.615, 3.68, 4.768], [8.892, 0.547, 3.023], [4.313, 5.522, 10.182], [9.369, 2.135, 8.506], [0.647, 7.579, 9.46], [6.34, 2.746, 3.389], [8.83, 10.824, 10.614], [7.191, 3.692, 0.162], [0.578, 9.136, 3.329], [9.571, 3.896, 2.283], [6.409, 8.499, 10.005], [3.637, 2.871, 1.007], [8.603, 8.244, 4.141], [1.385, 1.953, 3.03], [1.112, 10.596, 8.543], [8.907, 7.303, 1.118], [5.559, 6.419, 5.182], [5.788, 9.049, 3.17]], "O": [[4.565, 7.962, 6.47], [1.656, 10.779, 2.628], [10.803, 3.84, 9.442], [10.71, 6.612, 0.079], [9.926, 6.312, 8.356], [6.66, 10.594, 10.452], [9.787, 9.955, 4.156], [1.949, 7.122, 7.843], [0.528, 4.517, 1.703], [5.581, 0.116, 7.041], [4.624, 1.624, 9.408], [2.789, 10.084, 7.32], [8.515, 8.611, 10.495], [2.765, 3.838, 10.275], [3.471, 5.738, 5.133], [7.507, 4.872, 9.431], [7.257, 8.315, 8.021], [2.285, 1.646, 5.008], [4.386, 9.104, 9.486], [10.827, 8.999, 7.979], [2.008, 7.799, 2.21], [0.651, 5.529, 6.064], [9.052, 4.49, 4.185], [8.561, 5.183, 0.935], [10.412, 2.785, 6.779], [7.351, 7.512, 2.481], [5.258, 4.307, 0.751], [7.362, 2.597, 7.546], [7.876, 1.692, 4.601], [1.776, 1.714, 0.805], [7.006, 5.633, 6.404], [5.323, 7.102, 0.262], [2.488, 6.583, 10.555], [1.548, 9.443, 10.395], [1.621, 8.264, 4.947], [2.828, 3.441, 2.875], [1.958, 1.565, 8.375], [9.524, 7.411, 5.806], [2.776, 3.65, 6.8], [10.335, 2.141, 3.374], [8.473, 0.112, 8.358], [7.837, 2.626, 1.936], [5.139, 2.272, 5.115], [4.736, 7.257, 3.321], [9.98, 10.692, 1.355], [6.746, 8.459, 4.999], [10.22, 7.404, 2.863], [5.668, 4.7, 3.635], [4.262, 10.199, 4.364], [4.491, 9.709, 1.504], [4.682, 4.789, 8.328], [8.083, 1.996, 10.213], [10.686, 0.8, 9.727], [7.097, 10.554, 2.535], [4.862, 1.541, 2.094]], "Zn": [[0.876, 10.885, 0.704], [8.306, 6.704, 7.27], [6.098, 9.193, 6.674], [3.521, 8.161, 8.077], [10.108, 5.765, 4.938], [2.541, 5.565, 6.843], [9.335, 5.306, 9.926], [2.864, 7.04, 3.816], [5.789, 6.035, 2.114], [10.847, 4.69, 7.605], [9.384, 2.826, 5.13], [0.475, 7.64, 6.458], [1.164, 4.868, 10.822], [8.946, 9.221, 8.114], [3.98, 0.742, 5.568], [3.214, 9.116, 5.603], [3.627, 3.071, 8.489], [4.026, 10.935, 8.579], [3.572, 10.949, 2.703], [6.708, 1.484, 6.083], [5.888, 0.219, 1.123], [6.535, 4.419, 7.813], [1.392, 2.279, 6.611], [1.134, 2.338, 10.003], [0.739, 6.404, 1.889]]}}, "structure_relaxed_by_dft": {"cubic_cell_side_angstrom": 10.889, "positions_angstrom": {"In": [[6.531, 1.078, 8.84], [3.281, 8.336, 0.454], [3.602, 3.661, 4.703], [8.853, 0.566, 3.01], [4.295, 5.494, 10.102], [9.317, 2.118, 8.457], [0.62, 7.534, 9.415], [6.309, 2.721, 3.374], [8.796, 10.732, 10.56], [7.146, 3.658, 0.155], [0.581, 9.115, 3.32], [9.497, 3.878, 2.27], [6.391, 8.419, 9.96], [3.648, 2.809, 0.922], [8.54, 8.27, 4.16], [1.376, 1.994, 2.959], [1.092, 10.531, 8.471], [8.876, 7.267, 1.158], [5.531, 6.382, 5.135], [5.745, 9.008, 3.156]], "O": [[4.534, 7.874, 6.45], [1.652, 10.745, 2.619], [10.706, 3.811, 9.375], [10.655, 6.571, 0.117], [9.879, 6.276, 8.32], [6.636, 10.503, 10.387], [9.759, 9.948, 4.183], [1.922, 7.048, 7.821], [0.529, 4.446, 1.692], [5.523, 0.131, 7.053], [4.591, 1.64, 9.448], [2.785, 10.019, 7.286], [8.508, 8.538, 10.434], [2.741, 3.822, 10.172], [3.448, 5.699, 5.093], [7.436, 4.863, 9.374], [7.195, 8.231, 7.988], [2.27, 1.645, 4.93], [4.362, 9.038, 9.462], [10.766, 8.943, 7.925], [1.974, 7.78, 2.192], [0.633, 5.495, 5.962], [8.974, 4.508, 4.149], [8.481, 5.165, 0.94], [10.346, 2.771, 6.737], [7.317, 7.487, 2.497], [5.226, 4.265, 0.72], [7.323, 2.583, 7.518], [7.836, 1.683, 4.579], [1.785, 1.691, 0.766], [6.977, 5.568, 6.322], [5.307, 7.047, 0.277], [2.479, 6.541, 10.514], [1.544, 9.378, 10.321], [1.605, 8.22, 4.925], [2.855, 3.439, 2.793], [1.949, 1.549, 8.305], [9.442, 7.411, 5.807], [2.762, 3.614, 6.732], [10.277, 2.148, 3.346], [8.42, 0.105, 8.272], [7.8, 2.576, 1.914], [5.114, 2.261, 5.106], [4.697, 7.222, 3.286], [9.938, 10.56, 1.378], [6.685, 8.446, 4.996], [10.176, 7.31, 2.946], [5.654, 4.672, 3.603], [4.255, 10.152, 4.368], [4.464, 9.675, 1.503], [4.645, 4.778, 8.243], [8.045, 1.965, 10.169], [10.62, 0.772, 9.683], [7.085, 10.483, 2.519], [4.86, 1.537, 2.085]], "Zn": [[0.885, 10.802, 0.693], [8.252, 6.633, 7.23], [6.03, 9.145, 6.673], [3.492, 8.095, 8.048], [10.087, 5.847, 4.759], [2.516, 5.524, 6.796], [9.267, 5.282, 9.887], [2.831, 6.988, 3.787], [5.757, 5.993, 2.084], [10.757, 4.674, 7.512], [9.316, 2.865, 5.105], [0.46, 7.592, 6.423], [1.168, 4.853, 10.754], [8.883, 9.151, 8.029], [3.941, 0.746, 5.593], [3.203, 9.048, 5.574], [3.594, 3.044, 8.417], [3.981, 10.866, 8.608], [3.564, 0.042, 2.72], [6.674, 1.463, 6.058], [5.871, 0.22, 1.106], [6.491, 4.384, 7.744], [1.366, 2.264, 6.527], [1.112, 2.336, 9.929], [0.758, 6.332, 1.914]]}}, "run_times": ["r²SCAN response to a field in our DFT code, 4 runs (100 to 102 atoms): 28 to 34 s each on one H100."]}